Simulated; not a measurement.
{"material": "amorphous Ge₄₅Se₅₅", "family": "selector and phase-change alloys", "design": {"base": "Ge", "second": "Se", "second_percent": 55, "third": null, "third_percent": 0, "fourth": null, "fourth_percent": 0}, "nominal_atomic_percent": {"Ge": 45.0, "Se": 55.0}, "method": "One cell of this glass, which learned potentials quenched from the melt and DFT then relaxed. One cell's values scatter about the glass's. The melts were cooled under a load, which was chosen to bring six trial glasses near their measured densities. So fast a quench leaves more disorder than a real glass has, and the composition may really crystallise or unmix. VASP then calculated the cells in r²SCAN+rVV10 at one k-point, without spin. A cell counts as relaxed if no force is over 0.15 eV/Å. A learned potential proposes how the ions follow a strain or a field, and directions in which it slides are pinned. That can leave one cell's modulus a fifth too high. The moduli are Voigt's averages, an upper bound. Neighbours are counted within 0.4 Å of the sum of their covalent radii but not across four-membered rings, and their means are over the atoms. The mean bond length averages each kind of bond's median. The formation energy is from the elements' crystals and molecules, whose runs had their own cutoff and k-meshes, with no correction. The electrons' responses are plain r²SCAN's. The spectrum is of independent electrons on a finer mesh, with the empty bands raised by HSE06's shift. Tauc's line is fitted where α is 100,000 to 400,000 per cm. The index is at 1550 nm, from that spectrum alone. The index leaves out the defects' absorption, below the Tauc gap or under 0.25 eV in r²SCAN. A nearly gapless cell's index can be a fifth from the others'.", "check_against_measurements": {"summary": "Against measurements on chalcogenide films and glasses, this method's mean error, and its root-mean-square error in a change, were: density 3% low and 4% (32 cases, and 1 with no value); Young's modulus 14% low and 20% (32 cases); index 7% high and 11% (18 cases); dielectric constant κ 4% high and 24% (8 cases, and 2 with no value); Tauc gap 22% low and 29% (27 cases). Over amorphous materials of all sorts, they were 1% high and 2% for 50 bond lengths, and 1% high and 13% for 53 coordination numbers. Between like materials the Tauc gap did no better than predicting no change. There were too few cases to judge dielectric constant κ. No formation energy or thermal conductivity was compared.", "properties": {"density": {"bar": "met", "least_change_taken_as_resolved": "10%"}, "Young's modulus": {"bar": "missed, with an error in a change of 20%, against a bar of 13% and 44% for predicting no change", "least_change_taken_as_resolved": "22%"}, "refractive index": {"bar": "missed, with an error in a change of 11%, against a bar of 3.5% and 22% for predicting no change", "least_change_taken_as_resolved": "13%"}, "mean bond length": {"bar": "missed, with an error in a change of 2.7% among films, against a bar of 2% and 22% for predicting no change", "least_change_taken_as_resolved": "4%"}, "mean coordination number": {"bar": "missed, with an error in a change of 13% (15% among films), against a bar of 10% and 69% for predicting no change", "least_change_taken_as_resolved": "17%"}}, "failed": {"Tauc gap, between like materials": "an error in a change of 29%, against a bar of 9% and 24% for predicting no change"}}, "atoms_in_the_cell": {"Ge": 45, "Se": 55}, "density_g_per_cm3": 4.71, "youngs_modulus_gpa": 25.975, "mean_coordination": 2.88, "mean_bond_length_angstrom": 2.472, "formation_energy_ev_per_atom": -0.143, "bulk_modulus_gpa": 20.079, "shear_modulus_gpa": 10.112, "failures": [], "structure_from_the_learned_potential": {"cubic_cell_side_angstrom": 13.852, "positions_angstrom": {"Ge": [[7.486, 13.79, 4.123], [1.18, 10.766, 8.966], [11.371, 4.725, 7.768], [4.84, 8.589, 8.863], [10.557, 5.106, 4.596], [9.987, 3.219, 0.58], [5.548, 9.673, 5.178], [0.108, 12.012, 12.168], [3.314, 0.947, 11.898], [4.857, 2.992, 8.39], [13.111, 11.959, 4.572], [9.836, 9.538, 10.633], [12.458, 1.254, 7.288], [4.153, 2.199, 0.181], [3.07, 6.098, 4.437], [10.281, 7.568, 13.54], [11.948, 10.708, 6.431], [6.585, 12.222, 2.311], [5.197, 8.37, 2.117], [10.726, 0.063, 11.033], [7.428, 6.468, 3.928], [9.72, 6.166, 10.696], [4.381, 3.836, 5.753], [7.247, 11.462, 10.16], [12.474, 12.154, 2.103], [0.984, 0.221, 10.955], [12.647, 9.251, 0.539], [12.45, 3.266, 12.502], [1.124, 5.102, 6.656], [7.031, 2.37, 3.486], [5.241, 1.263, 10.228], [6.339, 0.997, 13.594], [0.747, 5.341, 0.369], [6.874, 12.932, 7.501], [10.339, 13.722, 6.986], [10.794, 9.066, 3.309], [3.533, 13.805, 1.116], [12.706, 3.883, 3.406], [0.713, 2.542, 2.29], [6.904, 7.877, 11.795], [3.425, 7.396, 12.848], [2.005, 13.824, 5.164], [4.146, 5.202, 10.532], [1.717, 8.732, 6.171], [11.894, 0.568, 1.125]], "Se": [[8.404, 0.797, 8.028], [5.479, 9.888, 10.852], [9.626, 12.997, 4.727], [7.031, 9.855, 2.947], [6.112, 4.9, 9.327], [10.947, 2.082, 2.732], [1.031, 9.996, 11.196], [13.818, 1.613, 0.077], [12.436, 5.218, 1.308], [10.911, 2.996, 6.247], [3.338, 12.571, 12.913], [13.086, 8.712, 2.946], [6.622, 7.55, 5.841], [2.989, 6.556, 7.095], [12.794, 1.545, 10.617], [1.509, 11.355, 4.738], [0.597, 4.633, 11.995], [7.308, 1.543, 11.48], [7.449, 10.669, 7.739], [4.685, 2.439, 3.708], [5.642, 13.383, 5.574], [10.163, 4.08, 9.727], [7.979, 4.282, 4.812], [13.59, 4.958, 8.568], [8.614, 9.382, 12.89], [9.49, 7.117, 2.669], [1.491, 7.607, 0.405], [8.308, 7.677, 9.527], [2.765, 3.569, 9.59], [7.256, 12.6, 0.094], [13.457, 9.243, 7.756], [0.973, 13.117, 8.683], [0.464, 11.294, 0.687], [2.355, 4.189, 1.717], [0.498, 6.323, 4.722], [4.463, 5.256, 12.912], [1.564, 0.288, 2.627], [11.546, 7.623, 11.2], [10.911, 11.744, 8.268], [3.468, 8.608, 3.776], [11.599, 11.82, 12.037], [4.254, 12.103, 2.634], [5.992, 6.143, 2.061], [10.583, 6.582, 6.598], [8.794, 5.672, 12.798], [2.02, 3.032, 5.899], [4.75, 9.183, 13.791], [13.311, 0.481, 5.052], [10.524, 10.756, 1.539], [10.096, 0.812, 13.443], [3.236, 10.235, 7.789], [10.07, 9.536, 5.488], [3.013, 7.386, 10.389], [7.466, 2.834, 1.153], [5.241, 12.897, 9.257]]}}, "structure_relaxed_by_dft": {"cubic_cell_side_angstrom": 13.897, "positions_angstrom": {"Ge": [[7.428, 0.063, 4.198], [1.438, 10.722, 9.266], [11.273, 4.736, 7.4], [4.928, 8.481, 9.014], [10.253, 5.269, 4.088], [10.126, 3.087, 0.431], [5.387, 9.765, 5.401], [0.368, 12.122, 12.351], [3.347, 1.127, 12.043], [4.926, 3.014, 8.409], [12.904, 11.878, 4.655], [9.883, 9.549, 10.56], [12.33, 1.229, 7.292], [4.181, 2.384, 0.331], [3.185, 6.342, 4.568], [10.458, 7.502, 13.56], [11.895, 10.073, 6.197], [6.528, 12.238, 2.546], [5.094, 8.473, 2.216], [11.018, 0.014, 10.979], [7.281, 6.852, 4.172], [9.889, 6.217, 10.532], [4.33, 3.951, 5.647], [7.378, 11.489, 10.132], [12.553, 12.143, 2.139], [1.141, 0.248, 11.067], [12.801, 9.31, 0.443], [12.552, 3.28, 12.545], [1.056, 5.123, 6.568], [7.078, 2.488, 3.43], [5.264, 1.309, 10.352], [6.36, 0.969, 13.837], [0.787, 5.317, 0.365], [6.837, 13.011, 7.575], [10.361, 13.559, 7.025], [10.714, 9.059, 3.02], [3.573, 0.073, 1.263], [12.648, 3.999, 3.449], [0.628, 2.531, 2.382], [7.04, 7.811, 11.796], [3.497, 7.388, 13.018], [1.84, 13.78, 5.28], [4.133, 5.206, 10.63], [1.618, 8.856, 6.468], [11.957, 0.469, 1.108]], "Se": [[8.551, 0.536, 8.354], [5.695, 9.885, 10.959], [9.559, 13.152, 4.742], [7.017, 9.805, 3.104], [6.1, 4.993, 9.396], [10.95, 2.034, 2.638], [1.475, 10.153, 11.558], [13.862, 1.622, 0.112], [12.501, 5.254, 1.248], [10.9, 2.857, 6.067], [3.533, 12.799, 13.054], [13.062, 8.809, 2.918], [5.937, 7.525, 6.157], [2.87, 6.582, 7.164], [13.037, 1.587, 10.636], [1.326, 11.386, 4.817], [0.641, 4.676, 12.024], [7.293, 1.431, 11.656], [7.378, 10.723, 7.642], [4.699, 2.48, 3.65], [5.642, 0.031, 5.804], [10.104, 4.16, 9.414], [7.862, 4.354, 4.796], [13.439, 4.946, 8.365], [8.732, 9.291, 12.91], [9.534, 7.153, 2.186], [1.599, 7.549, 0.551], [8.344, 7.722, 9.487], [2.777, 3.603, 9.58], [7.372, 12.657, 0.391], [13.829, 9.19, 8.321], [1.102, 13.056, 8.878], [0.578, 11.371, 0.794], [2.349, 4.099, 1.714], [0.51, 6.264, 4.584], [4.558, 5.25, 13.011], [1.514, 0.287, 2.702], [11.678, 7.727, 10.808], [11.087, 11.495, 8.014], [3.304, 8.813, 3.796], [11.965, 11.805, 11.856], [4.183, 12.204, 2.791], [5.731, 6.227, 2.29], [10.476, 6.603, 6.185], [9.095, 5.597, 12.677], [2.02, 3.035, 5.93], [4.748, 9.242, 13.889], [13.235, 0.424, 5.075], [10.655, 10.805, 1.276], [10.211, 0.646, 13.368], [3.401, 10.227, 7.901], [9.701, 9.651, 5.016], [3.016, 7.396, 10.605], [7.558, 2.917, 1.103], [5.255, 12.939, 9.392]]}}, "run_times": ["melt and quench on a learned NEP in LAMMPS, and an anneal on PET-MAD-S 1.6, 6 runs (100 atoms): 1,079 to 1,331 s each on 4 vCPUs (AMD EPYC).", "r²SCAN+rVV10 relaxation in VASP, 6 runs (100 atoms): 503 to 669 s each on 16 vCPUs (AMD EPYC, Intel Xeon).", "r²SCAN response to a field in VASP, 4 runs (100 atoms): 1,358 to 2,165 s each on 16 vCPUs (AMD EPYC, Intel Xeon).", "r²SCAN+rVV10 force constants in VASP, 4 runs (100 atoms): 426 to 824 s each on 16 vCPUs (AMD EPYC, Intel Xeon).", "r²SCAN+rVV10 elastic constants in VASP, 6 runs (100 atoms): 595 to 1,109 s each on 16 vCPUs (AMD EPYC).", "HSE06 levels in VASP, 4 runs (100 atoms): 145 to 193 s each on 16 vCPUs (AMD EPYC).", "r²SCAN optical spectrum in VASP, 4 runs (100 atoms): 332 to 570 s each on 16 vCPUs (AMD EPYC)."]}